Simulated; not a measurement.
{"formula": "CoS2", "space_group": "Pa-3", "property": "the elastic constants, and the bulk, shear and Young's moduli", "method": {"name": "small strains, starting from the crystal as relaxed in AM05", "program": "VASP 6.6.1", "run_in": "AM05", "as_run": ["VASP strained the relaxed crystal, in AM05."], "in_general": "The cell is strained slightly along each independent direction, its atoms are relaxed, and the elastic constants are read from the stresses, in the ground state's own method and magnetic order. The moduli are Hill's means for a dense polycrystal at 0 K. They say how a perfect crystal gives at first, and nothing of when it yields or breaks. Our DFT code, VASP or ABINIT gives the forces and stresses, and our own scripts fit the constants to them. Outside our DFT code they also relax the atoms, and they correct VASP's stress for its cutoff.", "caveats": ["The ground state's runs didn't search the filling of the open d or f shell, so a state of lower energy, perhaps with a gap, may have been missed."]}, "notes": ["VASP strained the relaxed crystal, in AM05."], "structure": {"cell": {"a": 5.377}, "sites": [["Co", "4a", 0, 0, 0], ["S", "8c", 0.3808, 0.3808, 0.3808]], "relaxed_in": "AM05", "starting_structure": "a measured one from the Crystallography Open Database"}, "values": {"bulk_modulus_in_GPa": null, "shear_modulus_in_GPa": null, "Young's_modulus_in_GPa": null}, "notes_on_the_results": {"notes": ["Stiffness: no result. A strained cell's calculation didn't finish."]}, "run_times": {"this_calculation": ["The learned potential PET-OMat, finite-difference Hessian to precondition DFT's relaxation (12 atoms): 8 s on 4 vCPUs (AMD EPYC).", "VASP, AM05 relaxation in a fixed cell for the elastic constants, unfinished (12 atoms, 11×11×11 k-mesh, spin-polarised): 6.0 h on 16 vCPUs (AMD EPYC).", "Together these used 96 vCPU-hours."]}}